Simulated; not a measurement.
{"reaction": "[Pd(HSO₄)(H₂O)₃]⁺ ⇌ [Pd(SO₄)(H₂O)₃] + H⁺", "what": "Loss of a proton from Pd(II) with 1 × sulfate, at a net charge of +1", "ligand": {"name": "sulfate", "as_a_neutral_molecule": "H₂SO₄", "SMILES_without_its_movable_protons,_and_with_its_donors_numbered": "[O-:1]S([O-:2])(=[O:3])=[O:4]"}, "about": "An equilibrium in water at 25 °C and infinite dilution, of the sort that decides what wet etches, cleans and polishes dissolve and keep in solution. A complex here has one central atom, and is given in its lowest form found, with whatever number of bound waters that has. Ions and ligands are crossed to fill series, so many of these species would really precipitate, polymerise or react further, or form too slowly to be seen, and none of that is considered.", "series": ["Loss of a proton from M(II) with 1 × sulfate, at a net charge of +1", "Loss of a proton from Pd(II) with 1 × L, at a net charge of +1", "Loss of a proton from Pd(II) with n × sulfate, at a net charge of +3 − 2n", "Loss of a proton from Pd(II) with 1 × sulfate, at a net charge of q"], "method": {"solvent": "There are two models of the water, both inside a continuum. The fuller one gives each solute 12 explicit outer waters, beyond any that are bound to its centre. The other has no outer waters. The continuum has no hydrogen bonds, and hydrates small or highly charged ions too weakly, so without outer waters a reaction that neutralises charge is often too favourable by many powers of ten.", "structures": "The learned potential OrbMol-v2, with a cheap continuum and corrections from DFT, searched the number of bound waters, the donors, the protons' places, the shape and the conformation. The lowest forms were then relaxed in B3LYP-D4 by PySCF, in C-PCM water with SMD's radii, with def2-SVP on H to F, def2-TZVP on heavier atoms (less the main groups' f functions), and diffuse functions on N, chalcogens and halogens. They were ranked by their free energy in ωB97M-V, the main method, less 8 kJ/mol for each bound water, which is our estimate of its gain from outer waters. The lowest was given outer waters, as were any close second and any likely form with one or two more bound waters, which may last only among outer ones. The lowest of those was then taken, by that method and the potential's vibrations, or by DFT's own where those were in doubt. It's used in every method. The model with no outer waters uses the form from which that cluster was begun, which needn't be its own lowest. Except under its clusters, a species is described below as it is with no outer waters.", "outer_waters": "The learned potential searched about 250 arrangements of the outer waters on that form, and B3LYP-D4 relaxed the whole of the likeliest cluster in which the solute keeps its protons and ligands. Its vibrations are from one-sided differences of DFT's forces, less the potential's estimate of their anharmonic error. A solute X has the chemical potential of X(H₂O)₁₂, less that of (H₂O)₁₂ at a twelfth of the liquid's concentration. One minimum so stands for the liquid's many arrangements. Bound waters may come off as it relaxes, which leaves more than 12 outer ones, and those further ones are subtracted at water's own chemical potential. The solute's conformation isn't searched again among the waters, so it may keep an inner hydrogen bond that they would really open. A free ligand, or an ion with only water's ligands, usually has the mean of two or three independent searches. Any CCSD(T) value with outer waters is ωB97M-V's, plus what CCSD(T) changes in the reaction without them, in which each proton is for this counted as H₃O⁺ less H₂O. There is none if a species has another form among the waters.", "free_energies": "All methods share the terms for nuclear motion: a rigid rotor with B3LYP-D4's unscaled harmonic vibrations, from differences of its forces, with Grimme's free-rotor entropy for modes under about 100 cm⁻¹. Small imaginary wavenumbers, which waters' nearly free turns often give, count as real. The terms include the spin's multiplicity and the symmetry number, which for a complex and its clusters is that of its donors on the nearest ideal polyhedron, halved if it's chiral and its ligand isn't. A linear complex has the whole molecule's, if that is larger. Other forms, conformers and orbital degeneracy aren't counted. Solutes are at 1 mol/L, and water is the pure liquid.", "energies": "Final energies are single points by PySCF, in the def2-TZVPD basis with density fitting, in SMD's continuum of water at 25 °C, with SMD18's radii for Br and I and at least 2 Å for each metal. Elements past Kr have def2's scalar-relativistic core potentials, and there is no other relativity, no spin–orbit coupling and no counterpoise correction. The second continuum is C-PCM, with 1.2 times the van der Waals radii (1.32 Å for H, and at least 2.4 Å for metals) and no surface tensions. The values in a vacuum are on the same structures. There most ions with two or more negative charges don't bind their last electrons, which only the basis holds in. CCSD(T) is a composite estimate of its basis limit in a vacuum, with ωB97M-V's solvation energy added: Hartree–Fock in quadruple zeta, MP2's correlation extrapolated from triple and quadruple zeta (both by PySCF), and Psi4's DLPNO-CCSD(T) less its local MP2 in triple zeta, with its normal cut-offs, but for a tight one on pairs and looser ones on triples. The bases are jun-cc-pV(n+d)Z for H, B to F and Al to Cl, cc-pwCVnZ for the d block, and aug-cc-pwCVnZ less its highest diffuse shell for the heavier p block, with core potentials from Cu on. The d block's outer cores and the heavier p block's d shells are correlated, and other cores are frozen. On 14 small reactions of ours, the local approximation was 0.014 eV (0.6% of their mean size) from canonical CCSD(T) on average, and at most 0.04 eV (3%), and bound every complex a little too weakly.", "water": "With outer waters, a water molecule's chemical potential is the step from (H₂O)₁₂ to (H₂O)₁₃, by the means of about 16 searches of each. Without them, it's that of one molecule in the continuum, at 55.34 mol/L.", "protons": "With outer waters, the proton's chemical potential is calculated, as the step from (H₂O)₁₂ to H⁺(H₂O)₁₂. Without them it isn't calculated: its hydration free energy is −1112.5 kJ/mol, which Tissandier and colleagues derived from measurements (as given by Kelly, Cramer and Truhlar, J. Phys. Chem. B 111, 408).", "properties": "Charges, spins and Wiberg's bond orders are of ωB97M-V's orbitals in SMD, in intrinsic atomic orbitals that are built on the free atoms' Hartree–Fock orbitals. The frontier levels are that calculation's too, where the lowest empty one is often a diffuse state, and the dipole is about the centre of mass.", "tests": "Of 464 species that were searched again with twice the starts, 13 came out over 14 kJ/mol lower with outer waters, which is 2.5 powers of ten in a constant, and 13 as much higher. The largest fall was 25 kJ/mol. Of 925 searches of outer waters on ions that had several, 1 ended over 25 kJ/mol above their middle one, or the lower of two. Such a stray is left out, but wouldn't be noticed in a complex with a ligand, which nearly always has only one. In 189 reactions with no outer waters, ωB97M-V/def2-QZVPPD was 2.9 kJ/mol from the main method on average (4.2% of their free energies' mean size). In 189 reactions with no outer waters, ωB97M-V by Psi4 was 0.9 kJ/mol from the main method on average (1.3% of their free energies' mean size).", "runs": "The runs below include those on rival forms, whose warnings needn't apply to the forms that are used."}, "doubts": ["Some of these results are doubtful; see the notes after them."], "results": [{"model": "with 12 outer waters", "equation": "[Pd(HSO₄)(H₂O)₃]⁺ ⇌ [Pd(SO₄)(H₂O)₃] + H⁺", "known_error": "Against 183 pKa values of complexes and oxoacids that were measured, or follow from measured constants, ωB97M-V's values with 12 outer waters were 1.6 powers of ten off on average (26% of their mean size), with a mean error of −0.3. The other methods' average misses were: PBE0-D3(BJ) 2.2, r²SCAN-D4 2.6, CCSD(T) 2.1 (on 81). Between like-charged cases that differ only in the ion or the ligand, the 1548 changes were off by 55% of their measured mean size, and 90% of the 1221 of a power of ten or more had the right sign. Within one oxidation state, the 563 changes were off by 80% of their measured mean size, and 85% of the 362 of a power of ten or more had the right sign. The check of ωB97M-V, whose marks were 2 powers of ten, 50% and 85%, was missed. For the 50 with this case's charges, the mean error was −0.1, with a standard deviation of 2.5. For the 4 with this ion, the mean error was +1.4. Too few have this ligand to give an error for those.", "scatter": "Independent searches of one solute's outer waters scatter by about 6 kJ/mol, which here is a standard deviation of about 1.4 in the value.", "pKa": {"ωB97M-V": -6.2, "PBE0-D3(BJ)": -6.6, "r²SCAN-D4": -6.7, "CCSD(T)": -6.6}, "agreement": "The 4 methods agree in sign, and span 0.5, or 8% of ωB97M-V's value. They share the structures and the model of the water, whose errors aren't in that spread."}, {"model": "with no outer waters", "equation": "[Pd(HSO₄)(H₂O)₃]⁺ ⇌ [Pd(SO₄)(H₂O)₃] + H⁺", "known_error": "Against 184 pKa values of complexes and oxoacids that were measured, or follow from measured constants, ωB97M-V's values with no outer waters were 3.7 powers of ten off on average (61% of their mean size), with a mean error of −1.6. The other methods' average misses were: PBE0-D3(BJ) 3.7, r²SCAN-D4 3.6, LC-ωPBE-D3(BJ) 3.8, CCSD(T) 4.3 (on 98). Between like-charged cases that differ only in the ion or the ligand, the 1583 changes were off by 91% of their measured mean size, and 87% of the 1256 of a power of ten or more had the right sign. Within one oxidation state, the 564 changes were off by 118% of their measured mean size, and 85% of the 363 of a power of ten or more had the right sign. The check of ωB97M-V, whose marks were 2 powers of ten, 50% and 85%, was missed. For the 50 with this case's charges, the mean error was −2.6, with a standard deviation of 3.1. For the 4 with this ion, the mean error was −1.4. Too few have this ligand to give an error for those.", "pKa": {"ωB97M-V": -7.8, "PBE0-D3(BJ)": -5.8, "r²SCAN-D4": -7.3, "LC-ωPBE-D3(BJ)": -5.5, "CCSD(T)": -6.6}, "agreement": "The 5 methods agree in sign, and span 2.3, or 29% of ωB97M-V's value. They share the structures and the model of the water, whose errors aren't in that spread.", "in_another_continuum": {"ωB97M-V in C-PCM": -8.1}}], "free_energy's_parts_kJ_per_mol": {"ωB97M-V energy in a vacuum": 1002.7, "ωB97M-V SMD solvation": 114.3, "the protons' cited hydration": -1112.5, "B3LYP-D4 nuclear motion, with spin and symmetry": -49.2, "total with no outer waters": -44.7, "ωB97M-V change to the model with outer waters": 9.2, "total with 12 outer waters": -35.5}, "species": [{"species": "[Pd(HSO₄)(H₂O)₃]⁺", "spin": "singlet", "spins_tried": ["singlet"], "coordination_number": 4, "shape": "square planar", "opposite_each_other": ["H₂O and H₂O", "H₂O and sulfuryl O of HSO₄"], "bonds_to_the_centre": [{"donor": "sulfuryl O of HSO₄", "B3LYP-D4_lengths_Å": [2.022], "ωB97M-V_bond_orders": [0.36]}, {"donor": "H₂O", "B3LYP-D4_lengths_Å": [2.037, 2.044, 2.05], "ωB97M-V_bond_orders": [0.34, 0.32, 0.32]}], "ωB97M-V_charges_e": {"Pd": 1.07, "HSO₄": -0.68, "H₂O, on average": 0.2}, "the_ligands'_movable_protons_are_on": {"sulfuryl O": 1}, "most_positive_proton": {"on": "O", "ωB97M-V_charge_e": 0.455, "B3LYP-D4_bond_length_Å": 0.976}, "ωB97M-V_levels_eV": {"highest filled": -10.83, "lowest empty": -1.076}, "ωB97M-V_dipole_D": 18.8, "ωB97M-V_SMD_solvation_energy_kJ_per_mol": -416.9, "CCSD_T1_diagnostic": 0.0177, "B3LYP-D4_zero_point_energy_kJ_per_mol": 278.6, "symmetry_number": 2, "searched": {"relaxations by the learned potential": 220, "constitutions ranked by DFT": 11, "forms that DFT began to relax": 8}, "B3LYP-D4_harmonic_wavenumbers_cm⁻¹": "35 63 83 112 125 146 161 179 200 229 267 313 323 415 428 440 449 467 540 574 624 639 665 727 795 800 814 904 964 1116 1162 1295 1579 1592 1600 3425 3677 3691 3695 3733 3761 3764", "B3LYP-D4_atoms_Å": "Pd 0.000 0.000 0.000; O 0.264 -0.726 1.869; S 0.548 0.123 3.083; O 1.556 1.123 2.807; O -0.766 0.988 3.316; O 0.748 -0.734 4.217; O -0.253 0.686 -1.915; O 1.706 1.109 0.104; O -1.654 -1.192 -0.144; H 1.877 1.343 1.049; H -1.521 0.432 3.598; H -0.014 0.014 -2.581; H -1.175 0.936 -2.113; H 1.632 1.949 -0.387; H -2.440 -0.722 -0.478; H -1.912 -1.566 0.719", "its_clusters_with_outer_waters": [{"hydrogen_bonds_given_to_the_outer_waters": 6, "hydrogen_bonds_taken_from_them": 4, "ωB97M-V_charge_on_them_e": 0.54, "B3LYP-D4_bonds_to_the_centre_Å": {"sulfuryl O of HSO₄": [2.035], "H₂O": [2.04, 2.041, 2.041]}, "ωB97M-V_chemical_potential_less_that_with_no_outer_waters_kJ_per_mol": -51.8}], "the_first_cluster's_B3LYP-D4_atoms_Å": "Pd 0.000 0.000 0.000; O 0.757 -0.064 1.888; S 0.257 0.910 2.934; O 0.572 2.280 2.555; O -1.296 0.816 2.893; O 0.745 0.492 4.225; O -0.847 0.044 -1.855; O 0.808 1.853 -0.281; O -0.675 -1.900 0.319; H 1.085 2.194 0.595; H -1.671 -0.182 2.796; H -0.168 0.003 -2.619; H -1.497 -0.700 -1.948; H 0.151 2.566 -0.628; H -1.381 -2.116 -0.350; H -1.145 -1.907 1.198; O -4.103 -0.961 0.681; H -5.055 -1.087 0.813; H -3.942 0.023 0.731; O -1.299 4.225 1.619; H -0.697 3.552 1.999; H -2.187 3.855 1.748; O -3.398 1.626 0.873; H -3.147 1.851 -0.055; H -2.561 1.536 1.360; O 2.333 2.116 -2.689; H 2.032 1.965 -1.772; H 1.887 2.963 -2.931; O -2.563 -2.970 4.695; H -3.306 -2.671 5.245; H -2.752 -3.904 4.514; O -0.758 3.742 -1.019; H -1.567 3.275 -1.354; H -0.990 4.055 -0.108; O -2.665 -1.894 -1.438; H -3.062 -2.610 -1.955; H -3.338 -1.594 -0.775; O -2.734 2.110 -1.752; H -2.123 1.372 -1.959; H -3.378 2.176 -2.497; O 0.875 4.430 -3.149; H 1.358 5.257 -3.004; H 0.285 4.335 -2.366; O -2.170 -1.479 2.503; H -3.002 -1.388 1.969; H -2.359 -2.046 3.300; O -4.573 2.386 -3.770; H -4.169 2.597 -4.626; H -5.091 1.583 -3.937; O 0.882 0.112 -3.756; H 1.480 0.843 -3.434; H 1.443 -0.678 -3.807"}, {"species": "[Pd(SO₄)(H₂O)₃]", "spin": "singlet", "spins_tried": ["singlet"], "coordination_number": 4, "shape": "square planar", "opposite_each_other": ["H₂O and H₂O", "H₂O and sulfuryl O of SO₄"], "bonds_to_the_centre": [{"donor": "sulfuryl O of SO₄", "B3LYP-D4_lengths_Å": [1.993], "ωB97M-V_bond_orders": [0.44]}, {"donor": "H₂O", "B3LYP-D4_lengths_Å": [2.039, 2.06, 2.073], "ωB97M-V_bond_orders": [0.34, 0.3, 0.28]}], "ωB97M-V_charges_e": {"Pd": 1.04, "SO₄": -1.55, "H₂O, on average": 0.17}, "most_positive_proton": {"on": "O", "ωB97M-V_charge_e": 0.451, "B3LYP-D4_bond_length_Å": 0.975}, "ωB97M-V_levels_eV": {"highest filled": -10.039, "lowest empty": -0.621}, "ωB97M-V_dipole_D": 24.45, "ωB97M-V_SMD_solvation_energy_kJ_per_mol": -302.6, "CCSD_T1_diagnostic": 0.0208, "B3LYP-D4_zero_point_energy_kJ_per_mol": 246.5, "symmetry_number": 2, "searched": {"relaxations by the learned potential": 660, "constitutions ranked by DFT": 25, "forms that DFT began to relax": 9}, "other_forms": [{"form": "[Pd(SO₄)(H₂O)₂]", "spin": "singlet", "shape": "square planar", "donors": {"sulfuryl O of SO₄": 2, "H₂O": 2}, "free_energy_above_it_with_no_outer_waters_kJ_per_mol": {"ωB97M-V": -2.5, "PBE0-D3(BJ)": -1.5, "r²SCAN-D4": -0.9, "LC-ωPBE-D3(BJ)": -1.4}}], "B3LYP-D4_harmonic_wavenumbers_cm⁻¹": "40i 38 62 112 124 149 172 178 208 277 280 403 418 426 438 468 488 564 596 623 624 644 752 771 792 846 979 1049 1122 1175 1586 1588 1591 2926 3702 3706 3746 3775 3775", "B3LYP-D4_atoms_Å": "Pd 0.000 0.000 0.000; O -1.262 -1.518 0.277; S -0.973 -2.602 1.361; O -2.059 -3.567 1.227; O -0.926 -1.948 2.669; O 0.344 -3.203 1.013; O 1.562 -1.293 -0.217; O -1.626 1.257 0.143; O 1.203 1.643 -0.389; H 1.666 1.960 0.407; H 2.364 -0.974 0.234; H -1.420 2.103 0.581; H 1.268 -2.137 0.260; H 1.903 1.450 -1.039; H -2.345 0.854 0.662", "forms_compared_with_outer_waters": {"about": "Each is from its own search, and as DFT left it. Their free energies are by ωB97M-V and the learned potential's vibrations, and are unsure by about 10 kJ/mol. ", "forms": [{"form": "[Pd(SO₄)(H₂O)₃]", "spin": "singlet", "shape": "square planar", "donors": {"sulfuryl O of SO₄": 1, "H₂O": 3}, "free_energy_kJ_per_mol": 0}, {"form": "[Pd(SO₄)(H₂O)₂]", "spin": "singlet", "shape": "square planar", "donors": {"sulfuryl O of SO₄": 2, "H₂O": 2}, "free_energy_kJ_per_mol": 37}]}, "its_clusters_with_outer_waters": [{"hydrogen_bonds_given_to_the_outer_waters": 5, "hydrogen_bonds_taken_from_them": 6, "ωB97M-V_charge_on_them_e": 0.21, "B3LYP-D4_bonds_to_the_centre_Å": {"sulfuryl O of SO₄": [2.028], "H₂O": [2.038, 2.041, 2.047]}, "ωB97M-V_chemical_potential_less_that_with_no_outer_waters_kJ_per_mol": -49.6}], "the_first_cluster's_B3LYP-D4_atoms_Å": "Pd 0.000 0.000 0.000; O -0.949 -1.445 1.061; S -0.609 -1.599 2.547; O -1.465 -2.687 3.042; O -0.893 -0.327 3.236; O 0.824 -1.948 2.658; O 1.785 -0.938 0.318; O -1.830 0.831 -0.335; O 0.931 1.490 -1.051; H 1.357 2.086 -0.362; H 2.494 -0.278 0.607; H -1.763 1.697 -0.825; H 1.638 -1.499 1.118; H 1.676 1.129 -1.636; H -2.294 1.002 0.546; O 2.676 -0.128 3.736; H 2.169 0.627 4.072; H 1.992 -0.761 3.422; O 4.968 -0.021 -0.975; H 5.745 0.539 -1.118; H 4.615 0.244 -0.095; O -5.221 -0.188 2.262; H -4.898 -1.106 2.447; H -5.751 0.056 3.037; O 0.346 2.264 3.001; H 0.017 1.342 3.010; H -0.465 2.818 2.920; O -4.233 -2.689 2.742; H -4.400 -3.298 2.006; H -3.255 -2.669 2.834; O -1.298 2.983 -1.831; H -1.317 3.852 -1.400; H -0.369 2.679 -1.752; O 2.815 0.510 -2.561; H 3.082 1.104 -3.278; H 3.639 0.343 -2.033; O 3.583 0.713 1.287; H 3.388 0.440 2.218; H 3.140 1.587 1.177; O -2.027 3.674 2.688; H -2.487 2.840 2.426; H -2.019 4.219 1.887; O -2.900 1.174 2.030; H -2.259 0.637 2.549; H -3.778 0.722 2.136; O -1.520 -5.104 1.585; H -1.484 -4.284 2.120; H -1.516 -5.819 2.238; O 1.941 2.866 0.952; H 2.108 3.820 0.938; H 1.330 2.684 1.724"}], "notes_on_the_results": {"doubts": ["[Pd(HSO₄)(H₂O)₃]⁺: Other clusters with outer waters were dropped as DFT relaxed them (in 4 attempts, a hydroxide or hydronium ion split off), so any that lasted may be untypical."]}, "run_times": ["a search by a learned potential (OrbMol-v2, with a cheap continuum), with single points and forces by B3LYP-D4 in C-PCM water in PySCF, 3 runs (15 to 19 atoms): 151 to 192 s each on 16 vCPUs (AMD EPYC).", "relaxation of the likeliest forms by B3LYP-D4 in C-PCM water, in PySCF, 2 runs (15 to 19 atoms): 566 to 876 s each on 8 vCPUs (AMD EPYC).", "a search by a learned potential (OrbMol-v2, with a cheap continuum), with single points by B3LYP-D4 in C-PCM water in PySCF (3 atoms): 18 s on 8 vCPUs (AMD EPYC).", "relaxation of the likeliest forms by B3LYP-D4 in C-PCM water, in PySCF (3 atoms): 17 s on 4 vCPUs (AMD EPYC).", "vibrations by B3LYP-D4 in C-PCM water, in PySCF (3 atoms): 5 s on 4 vCPUs (AMD EPYC).", "def2-TZVPD single points in PySCF, in four functionals in SMD water, and in ωB97M-V also in C-PCM and a vacuum, 7 runs (3 to 16 atoms): 11 to 602 s each on 4 vCPUs (AMD EPYC, Intel Xeon).", "vibrations by B3LYP-D4 in C-PCM water, in PySCF, 3 runs (12 to 16 atoms): 133 to 254 s each on 16 vCPUs (AMD EPYC).", "a search of outer waters by a learned potential (OrbMol-v2, with a cheap continuum), 3 runs (48 to 52 atoms): 813 to 1,153 s each on 32 vCPUs (AMD EPYC).", "relaxation with outer waters by B3LYP-D4 in C-PCM water, in PySCF, 3 runs (48 to 52 atoms): 494 to 3,243 s each on 16 vCPUs (AMD EPYC).", "vibrations with outer waters by B3LYP-D4 in C-PCM water, in PySCF, 4 runs (51 to 52 atoms): 1,970 to 2,557 s each on 32 vCPUs (AMD EPYC, Intel Xeon).", "def2-TZVPD single points in PySCF, in three functionals in SMD water, 3 runs (48 to 52 atoms): 1,171 to 1,879 s each on 16 vCPUs (AMD EPYC, Intel Xeon).", "a search by a learned potential (OrbMol-v2, with a cheap continuum), with single points by B3LYP-D4 in C-PCM water in PySCF (18 atoms): 79 s on 16 vCPUs (Intel Xeon)."]}